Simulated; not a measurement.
{"formula": "SrZrSi3O9", "space_group": "P-6c2", "property": "Seebeck coefficient against doping and temperature", "of": {"carriers": "holes"}, "method": {"name": "Boltzmann equation at a constant relaxation time, on r²SCAN's bands with spin–orbit coupling", "program": "The DFT code and BoltzTraP2 26.3.1", "known_error": "In our only tests with gaps over 1 eV in r²SCAN, on three oxides and TiCoSb, whose gaps reach 2.2 eV, it fell short of all 14 measured coefficients, typically by a third. Our checks add no k-points between the lines that a note describes, so a value can occasionally be off by several times what they show, above all where many bands cross near an edge, as in a supercell."}, "notes": ["Each mass is that of one parabolic band with as many holes and the same conductivity or Seebeck coefficient.", "The values without an axis are for grains of all orientations side by side.", "While one sign of carrier conducts, the coefficient depends on how the relaxation time changes with energy, and not on its length. The second set of values has scattering in proportion to the density of states, which in doped crystals missed measurements by more, nearly always falling short, and sometimes had the wrong sign.", "Doping only moves the Fermi level in the static crystal's bands, which is crude at 10²¹ per cm³. Phonon drag and polarons are left out, and whether the crystal can be so doped or so heated isn't calculated.", "The remaining notes are on the crystal's structure and ground state.", "The gap in r²SCAN is typically 20 to 30% too narrow, by our tests."], "caution": "Some of these results are doubtful; see the notes after them.", "values": {"net_doping_per_cm3": [1e+18, 1e+19, 1e+20, 1e+21], "seebeck_coefficient_microvolt_per_K": {"300 K": [709, 511, 312, 114], "600 K": [765, 567, 368, 171], "900 K": [798, 599, 401, 203]}, "seebeck_coefficient_with_scattering_by_density_of_states_microvolt_per_K": {"300 K": [709, 510, 312, 115], "600 K": [753, 554, 356, 152], "900 K": [777, 578, 379, 178]}, "seebeck_coefficient_by_axis_microvolt_per_K": {"a": {"300 K": [693, 494, 295, 92], "600 K": [740, 541, 343, 144], "900 K": [774, 575, 377, 180]}, "c": {"300 K": [713, 514, 316, 119], "600 K": [770, 572, 373, 176], "900 K": [802, 603, 405, 206]}}, "conductivity_over_relaxation_time_1e18_per_ohm_m_s": {"300 K": [0.0089, 0.089, 0.88, 8.4], "600 K": [0.008, 0.08, 0.8, 7.6], "900 K": [0.0071, 0.071, 0.7, 6.7]}, "conductivity_over_relaxation_time_by_axis_1e18_per_ohm_m_s": {"a": {"300 K": [0.0026, 0.026, 0.25, 2.2], "600 K": [0.002, 0.019, 0.19, 1.7], "900 K": [0.0015, 0.015, 0.15, 1.3]}, "c": {"300 K": [0.022, 0.22, 2.1, 21], "600 K": [0.02, 0.2, 2.0, 20], "900 K": [0.018, 0.18, 1.8, 17]}}, "fermi_level_below_the_valence_band_top_eV": {"300 K": [-0.16, -0.1, -0.04, 0.05], "600 K": [-0.36, -0.24, -0.12, 0.02], "900 K": [-0.58, -0.4, -0.22, -0.02]}, "conductivity_mass_in_electron_masses": {"300 K": [3.2, 3.2, 3.2, 3.3], "600 K": [3.5, 3.5, 3.5, 3.7], "900 K": [4.0, 4.0, 4.0, 4.2]}, "seebeck_mass_in_electron_masses": {"300 K": [5.3, 5.3, 5.2, 4.2], "600 K": [4.1, 4.1, 4.1, 3.7], "900 K": [3.5, 3.5, 3.5, 3.3]}, "highest_power_factor_over_relaxation_time_1e10_W_per_m_K2_s": {"300 K": 13, "600 K": 22, "900 K": 27}, "doping_at_that_power_factor_per_cm3": {"300 K": 5e+20, "600 K": 9e+20, "900 K": 1e+21}, "seebeck_coefficient_at_that_power_factor_microvolt_per_K": {"300 K": 176, "600 K": 178, "900 K": 203}, "gap_of_these_bands_eV": 5.36}, "structure": {"cell": {"a": 6.632, "c": 10.071}, "sites": [["Sr", "2a", 0, 0, 0], ["Zr", "2c", "1/3", "2/3", 0], ["Si", "6k", 0.4323, 0.0531, 0.25], ["O", "6k", 0.4202, 0.2929, 0.25], ["O", "12l", 0.0866, 0.3917, 0.1162]], "relaxed_in": "r²SCAN", "starting_structure": "a guess, made by putting other elements into a known structure and scaling its cell"}, "ground_state": {"method": "r²SCAN", "program": "dft", "energy_above_hull_meV_per_atom": 10, "magnetic_order": "none"}, "notes_on_the_results": {"notes": ["The bands have a gap of 5.36 eV, against a gap of 5.36 eV without spin–orbit coupling.", "Within 0.3 eV of their top, the valence bands have maxima at K (one valley), at K (2 valleys, in one spin–orbit branch, 0.16 eV lower), at K (2 valleys, in one spin–orbit branch, 0.18 eV lower), at Γ (one valley, 0.18 eV lower) and further off at other points. Valleys with a barrier of under 15 meV between them count as one. Where the coupling parts the spins, a valley that is named for a point may lie beside it. Where two bands cross, the interpolation can make the crossing look like a valley.", "The sums count the calculated bands' states within 1.2 eV of the band edges, with BoltzTraP2's limit on the Fermi function's argument (fd._FD_XMAX) set to 60. For the second set, our script finds the mean squared velocity at each energy in bins of 0.005 meV, on up to eight randomly shifted k-meshes.", "BoltzTraP2 interpolated the bands from 162 k-points that symmetry leaves distinct, and misses further points near the edges by about 1 meV. The crystal's lattice planes lie up to 10.1 Å apart, so each k-point near a band edge was put on a line of 16 across the zone, at right angles to those planes. As a check, the sums were repeated with lines of half as many, and with a Fourier series that is smoother from one line to the next, each time with other random shifts. That changes the given tables of Seebeck coefficients and conductivities by 4% or less, with a coefficient's size taken as at least 86 μV/K and at most 500.", "The highest power factor is sought among the dopings of 10¹⁷ to 10²¹ per cm³ that give the coefficient the carriers' own sign, and leave the Fermi level within 0.5 eV of the gap. At 900 K it is still rising at one of those limits."]}, "run_times": {"this_property": ["r²SCAN+SOC single point with band energies, 2 runs (28 atoms, 48 k-points): 50 s (bands at 21 k-points) and 3.0 min (bands at 92 k-points) on 16 vCPUs (Intel Xeon).", "r²SCAN+SOC single point with band energies (28 atoms, 48 k-points, bands at 91 k-points): 3.5 min on 16 vCPUs (Intel Xeon).", "BoltzTraP2, band interpolation and Boltzmann transport, 3 runs (28 atoms, 44 bands): from 52 s (90 irreducible k-points) to 76 s (162 irreducible k-points) on 4 vCPUs (AMD EPYC), summing to 3.1 min.", "BoltzTraP2, band interpolation and search for valleys (28 atoms, 44 bands, 77 irreducible k-points): 3 s on 4 vCPUs (AMD EPYC).", "Together these used 2.2 vCPU-hours."]}}